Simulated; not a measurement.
{"title": "A matched pair for the selective deposition of HfO₂: HfCl₄, with Si(nPr)(OMe)₃ as the inhibitor, on oxidised TiN and on SiO₂", "precursor": "HfCl₄ [hafnium tetrachloride]", "inhibitor": "Si(nPr)(OMe)₃ [trimethoxy(propyl)silane]", "co-reactant": "H₂O [water]", "series": ["Selective deposition: HfCl₄ [hafnium tetrachloride], after Si(nPr)(OMe)₃ [trimethoxy(propyl)silane], on two surfaces. The first is each member in turn, and the second is amorphous SiO₂ with 4.1 OH per nm²", "Selective deposition: HfCl₄ [hafnium tetrachloride], after each inhibitor, on two surfaces. The first is TiN(111), with a full layer of O in the places of the next N, and H on one O in three, and the second is amorphous SiO₂ with 4.1 OH per nm²"], "method": "Plane-wave PAW DFT, on periodic slabs. Learned potentials quenched any glass and proposed the poses and paths, and r²SCAN+rVV10 refined the lowest, so it gives the structures, bond lengths and charges. The other functionals' energies are single points on those structures, with hybrids only where the slab has a gap. A lower pose or path may exist, and only a few sorts of first reaction were searched. On a layer those were up to three sorts at what is left of the surface, and one attack on the inhibitor.", "known_errors": "Such calculations failed our test of whether they predict a measured selectivity. A kinetic rule, which we fixed beforehand, turned their energies into a call of growth on one surface, on the other, or with no selectivity. It was right for 22 of 50 published cases (44%), where always saying “no selectivity” is right for 25. Of the 25 selective cases it got 6 and had 3 backwards, and it called 9 of the other 25 selective. Where all the functionals agreed it was right for 19 of 38. On 24 further cases it got 11, as does that same guess. This tests the slabs, the energies and that rule together, and says nothing of any one energy's accuracy. The simpler comparisons of rates that are given here weren't tested themselves, and neither they nor the methods' agreement should be read as a forecast of whether or where a film grows. Each surface is one small, ideal patch, which is taken to stay as it is. A rate is that of the most reactive site that was found, however scarce, so a face with few such sites can seem as reactive as one with many. Steps, grain boundaries, dirt, later reactions, the precursor's decomposition in the gas and the growth of nuclei are left out, so a ratio of first steps' rates isn't a film's selectivity. This method's transition states missed our check against measurements: r²SCAN+rVV10 put 18 of 19, mostly of small molecules on silicon and metals, lower against the gas than experiments do, and was off by 0.38 eV on average (76% of their mean size, or 3.7 decades in a rate at 250 °C), and rev-vdW-DF2 by 0.30 eV (59%). A second check judged r²SCAN+rVV10's mean errors by pass marks that we fixed beforehand. Its measurements are mostly of small molecules, and its desorptions mostly of weakly bound ones, near 200 K. The 55 free-energy barriers to desorption from metals were 22% off, mostly too high, which passes, but is no better than guessing one value for all (rev-vdW-DF2 was 30% off, mostly too low, and misses). Without Au and Ag r²SCAN+rVV10's error is 32%, which would miss. The 31 on bare oxides and graphite were 18% off, which passes (rev-vdW-DF2 was 29% off, and misses). The 20 prefactors of desorption were 1.5 decades off, mostly too high, which only just passes, but is no better than guessing one value for all. The 16 free-energy barriers to a first reaction on metals were 26% off, mostly too low, which misses (rev-vdW-DF2 was 26% off, mostly too low, and misses). The 14 free-energy barriers to a layer's decomposition on metals were 51% off, mostly too high, which misses, and is no better than guessing one value for all (rev-vdW-DF2 was 50% off, and misses). The worst was four times too high, in a perfect layer that left its fragments no free site, and 3 more layers gave no value. The 10 chances that a precursor reacts at a collision were 4.2 decades off, too high in 8, which misses, and is no better than guessing one value for all (rev-vdW-DF2 was 4.0 decades off, too high in 8, and misses). About half of those references are our estimates from the dose that saturates a face, whereas the calculation is for its best site. The 12 chances that H₂ or CH₄ reacts at a collision with a metal were 1.6 decades off, too high in 12, which passes (rev-vdW-DF2 was 1.0 decades off, too high in 10, and passes). The 43 full layers' densities were 27% off, which misses. On metals the outcome was right for 42 of 43 molecules that react on heating, and 18 of 27 that leave whole, which misses. Another 5 of its slowest cases hadn't ended. No rate was checked for a precursor of Mo, Ru or Hf, on a native oxide, or for any precursor on a layer. Our oxidised TiN ends in a closed, ordered layer, in which each O is bonded to three Ti, with no terminal OH or open Ti. In r²SCAN+rVV10 at 250 °C, eight inhibitors reacted 3 to 26 decades more slowly on it than on our amorphous TiO₂, so a real, disordered oxide on TiN may be far more reactive. The SiO₂ slab isn't in its lowest form. The values here count from the slab as it was prepared, unless they say otherwise.", "definitions": "Energies are electronic ones, in eV, with no zero-point term. A binding energy, a top and a reaction energy count from the surface and the molecule apart, and are negative where they lie lower. A reaction's top is its highest saddle, or what stands in for one, and its products may lie higher still. Its barrier is that top above the whole molecule's bound state, as it's given. No barrier was searched between that state and the gas or a path's start, so the desorption barrier is taken as the binding's size. A reaction's values are those of the site where its path was followed, and its product may lie lower at another. A table of the fastest reaction's rates takes each method's own fastest at each temperature. But on a layer each reaction's way in from the gas was followed too, and gives the top where it's the harder step. A layer's loss counts from the intact layer, with any co-reactant apart. It's that of one of the better-held molecules, so a weaker one may go sooner, and the last ones later. A method that has no value for it is given r²SCAN+rVV10's in the fates. Those and the uptakes are a freshly dosed layer's, before any co-reactant. A star marks what is bound to the surface, and ·H a molecule or ligand that has taken up a hydrogen.", "rates": {"about": "Rates are by transition-state theory, from each named method's energies on r²SCAN+rVV10's structures, with a value for each temperature. The spread is the range of the methods' logarithms. rev-vdW-DF2 and optB88-vdW are close kin, so their agreement shows little. Gases are ideal, with their translation, rigid rotation, symmetry number and spin. Calculated vibrations are r²SCAN+rVV10's harmonic ones, of the whole molecule and of the surface's light atoms that it engages. A small imaginary one counts as real, and any under 50 cm⁻¹ is raised to that. Vibrations from the clean face are r²SCAN+rVV10's harmonic ones for the same sort of state without the inhibitor, so they leave out any entropy that crowding takes. Estimated vibrations come from a rule of ours, which turns a gas's rigid motions into soft vibrations and is fitted to calculated ones, so their prefactors are only typical ones. On 919 calculated states, most of them outside that fit, it misses the free energy's thermal part by 12% on average (about 13-fold in a rate at 280 °C), and by far more with bulky ligands, so it's shifted to match a like calculated state where there is one. Every site is taken to cover 0.2 nm², to match the calculated one, to ignore its neighbours and to trap each molecule that strikes it while it's empty. Desorption follows from that by detailed balance. “At once” marks a constant over kT/h, about 10¹³ s⁻¹, where this theory fails and no spread is given. A reaction's rate is how fast an unreacted site is converted for good, if that were its only reaction. A product can fall back until its by-product leaves, or until a further step uses it up, which is assumed to take a second. Only the time that a site spends unreacted is counted, so a rate can exceed that step's. A layer's group that leaves as a molecule counts as lost only once it's in the gas. The rate includes the wait for a molecule, so it can't exceed the collisions, and methods that all reach that limit may still differ on the barrier. Tunnelling, other conformers and a weakly bound molecule's free gliding are left out, so the spread isn't the whole error. These are single steps on an ideal face, and not rates of growth.", "celsius": [150, 250, 350], "pressures_Pa": {"precursor": 10, "inhibitor": 100, "co-reactant": 100}}, "surfaces": {"oxidised TiN": {"is": "TiN(111), with a full layer of O in the places of the next N, and H on one O in three", "note": "The full, ordered layer is an idealised ending.", "work_function_eV": {"r²SCAN+rVV10": 3.53}}, "SiO₂": {"is": "amorphous SiO₂ with 4.1 OH per nm²", "note": "This is one patch of 1.5 nm² of one glass, whose sites differ from each other and from other patches'. It has strained small rings, and hollows about 5 Å deep.", "slab's_band_edges_from_the_vacuum_eV": {"r²SCAN+rVV10": {"highest_filled": -8.15, "lowest_empty": -1.93}, "HSE06-D3(BJ)": {"highest_filled": -9.09, "lowest_empty": -1.75}}}}, "precursor_on_the_clean_surfaces": {"oxidised TiN": {"cell": "0.93 nm², 112 atoms before the gas, 3×3 k-points and 540 eV", "doubts": ["Some of these results are doubtful; see the notes after them."], "whole_molecule": {"held_by": "1 bond between its Hf and the face's O and 3 hydrogen bonds between its Cl and the face's H", "shortest_distances_Å": {"its Hf to the face's O": 2.01, "its Cl to the face's H": 1.93}, "its_most_stretched_bond": "Hf–Cl, by 6%", "bader_charge_of_the_bound_molecule_e": -0.05, "binding_energy_eV": {"r²SCAN+rVV10": -1.36, "rev-vdW-DF2": -1.13, "optB88-vdW": -1.34, "spread": "0.23 eV (17%)"}, "vibrations": "calculated", "desorption": {"log10_prefactor_per_second_at_250_C": 18.1, "log10_rate_constant_per_second": {"r²SCAN+rVV10": [2.4, 5.4, 7.4], "rev-vdW-DF2": [5.1, 7.6, 9.2], "optB88-vdW": [2.7, 5.6, 7.6], "spread": [2.7, 2.2, 1.8]}}}, "fastest_reaction_by_r²SCAN+rVV10_at_250_C": {"equation": "O–H* + HfCl₄ → O–HfCl₃* + HCl", "doubts": ["Some of these results are doubtful; see the notes after them."], "sort": "exchange of its Cl with the face's O–H", "lengths_at_its_top_Å": {"O–H, parting": 1.54, "H–Cl, forming": 1.36, "Hf–O, forming": 2.19}, "barrier_eV": {"r²SCAN+rVV10": 0.76, "rev-vdW-DF2": 0.72, "optB88-vdW": 0.73, "spread": "0.04 eV (5%)"}, "top_eV": {"r²SCAN+rVV10": -0.6, "rev-vdW-DF2": -0.42, "optB88-vdW": -0.61, "spread": "0.19 eV (32%)"}, "reaction_energy_with_the_by_product_in_the_gas_eV": {"r²SCAN+rVV10": -1.3, "rev-vdW-DF2": -1.12, "optB88-vdW": -1.27, "spread": "0.18 eV (14%)"}, "desorption_barrier_of_the_by_product_eV": {"r²SCAN+rVV10": 0.26, "rev-vdW-DF2": 0.24, "optB88-vdW": 0.3, "spread": "0.06 eV (23%)"}, "vibrations": "calculated", "log10_prefactor_per_second_at_250_C": 13.4, "notes_on_the_results": {"doubts": ["An approximate top stands in for its transition state, so its rate is rough.", "Its saddle is DFT's version of a proposed path's top, and wasn't joined to the reactants and the product, so a higher one may lie on the way."]}}, "log10_rate_of_the_fastest_reaction_per_site_per_second": {"r²SCAN+rVV10": [4.1, 4.1, 3.9], "rev-vdW-DF2": [4.0, 3.5, 2.9], "optB88-vdW": [4.1, 4.1, 3.9], "spread": [0.1, 0.6, 1.0]}, "notes_on_the_results": {"doubts": ["One of the face's protons moved to, or well towards, another atom under the bound molecule. The binding includes that, and no barrier to it was searched for."]}}, "SiO₂": {"cell": "1.45 nm², 101 atoms before the gas, 1×1 k-points and 540 eV", "whole_molecule": {"held_by": "2 bonds between its Hf and the face's O and 2 hydrogen bonds between its Cl and the face's H", "shortest_distances_Å": {"its Hf to the face's O": 2.32, "its Cl to the face's H": 2.36}, "its_most_stretched_bond": "Hf–Cl, by 6%", "bader_charge_of_the_bound_molecule_e": -0.04, "binding_energy_eV": {"r²SCAN+rVV10": -1.32, "rev-vdW-DF2": -1.03, "optB88-vdW": -1.28, "HSE06-D3(BJ)": -1.36, "ωB97M-V": -1.44, "spread": "0.41 eV (31%)"}, "vibrations": "calculated", "desorption": {"log10_prefactor_per_second_at_250_C": 17.4, "log10_rate_constant_per_second": {"r²SCAN+rVV10": [3.0, 5.7, 7.6], "rev-vdW-DF2": [6.4, 8.5, 9.9], "optB88-vdW": [3.5, 6.2, 8.0], "HSE06-D3(BJ)": [2.5, 5.4, 7.3], "ωB97M-V": [1.6, 4.6, 6.7], "spread": [4.8, 3.9, 3.2]}}}, "fastest_reaction_by_r²SCAN+rVV10_at_250_C": {"equation": "O–H* + HfCl₄ → O–HfCl₃* + HCl", "sort": "exchange of its Cl with the face's O–H", "lengths_at_its_top_Å": {"O–H, parting": 1.39, "H–Cl, forming": 1.43, "Hf–O, forming": 2.1}, "barrier_eV": {"r²SCAN+rVV10": 0.59, "rev-vdW-DF2": 0.57, "optB88-vdW": 0.59, "HSE06-D3(BJ)": 0.63, "ωB97M-V": 0.72, "spread": "0.15 eV (25%)"}, "top_eV": {"r²SCAN+rVV10": -0.73, "rev-vdW-DF2": -0.47, "optB88-vdW": -0.69, "HSE06-D3(BJ)": -0.73, "ωB97M-V": -0.72, "spread": "0.26 eV (36%)"}, "reaction_energy_with_the_by_product_in_the_gas_eV": {"r²SCAN+rVV10": -0.56, "rev-vdW-DF2": -0.43, "optB88-vdW": -0.59, "HSE06-D3(BJ)": -0.66, "ωB97M-V": -0.67, "spread": "0.24 eV (43%)"}, "desorption_barrier_of_the_by_product_eV": {"r²SCAN+rVV10": 0.5, "rev-vdW-DF2": 0.4, "optB88-vdW": 0.49, "HSE06-D3(BJ)": 0.43, "ωB97M-V": 0.49, "spread": "0.10 eV (20%)"}, "vibrations": "calculated", "log10_prefactor_per_second_at_250_C": 12.5}, "log10_rate_of_the_fastest_reaction_per_site_per_second": {"r²SCAN+rVV10": [4.2, 4.1, 4.0], "rev-vdW-DF2": [4.1, 3.7, 3.1], "optB88-vdW": [4.2, 4.1, 4.0], "HSE06-D3(BJ)": [4.2, 4.1, 4.0], "ωB97M-V": [4.1, 4.1, 4.0], "spread": [0.1, 0.4, 0.9]}}}, "inhibitor_on_the_clean_surfaces": {"oxidised TiN": {"cell": "0.93 nm², 112 atoms before the gas, 3×3 k-points and 540 eV", "doubts": ["Some of these results are doubtful; see the notes after them."], "whole_molecule": {"held_by": "2 hydrogen bonds between its O and the face's H", "shortest_distances_Å": {"its O to the face's H": 1.64}, "bader_charge_of_the_bound_molecule_e": 0.06, "binding_energy_eV": {"r²SCAN+rVV10": -1.26, "rev-vdW-DF2": -1.17, "optB88-vdW": -1.44, "spread": "0.27 eV (21%)"}, "vibrations": "calculated", "desorption": {"log10_prefactor_per_second_at_250_C": 19.4, "log10_rate_constant_per_second": {"r²SCAN+rVV10": [5.5, 8.2, 10.0], "rev-vdW-DF2": [6.6, 9.0, 10.7], "optB88-vdW": [3.4, 6.4, 8.5], "spread": [3.2, 2.6, 2.2]}}}, "fastest_reaction_by_r²SCAN+rVV10_at_250_C": {"equation": "O–H* + Si(nPr)(OMe)₃ → O–Si(nPr)(OMe)₂* + MeOH", "sort": "exchange of its OMe with the face's O–H", "lengths_at_its_top_Å": {"O–H, parting": 1.03, "Si–O, parting": 1.71, "H–O, forming": 1.41, "Si–O, forming": 2.06}, "barrier_eV": {"r²SCAN+rVV10": 0.93, "rev-vdW-DF2": 0.98, "optB88-vdW": 1.02, "spread": "0.09 eV (10%)"}, "top_eV": {"r²SCAN+rVV10": -0.33, "rev-vdW-DF2": -0.19, "optB88-vdW": -0.42, "spread": "0.23 eV (70%)"}, "reaction_energy_with_the_by_product_in_the_gas_eV": {"r²SCAN+rVV10": -0.77, "rev-vdW-DF2": -0.69, "optB88-vdW": -0.91, "spread": "0.22 eV (29%)"}, "desorption_barrier_of_the_by_product_eV": {"r²SCAN+rVV10": 0.61, "rev-vdW-DF2": 0.57, "optB88-vdW": 0.67, "spread": "0.10 eV (16%)"}, "vibrations": "calculated", "log10_prefactor_per_second_at_250_C": 9.5}, "log10_rate_of_the_fastest_reaction_per_site_per_second": {"r²SCAN+rVV10": [-1.0, -1.6, -2.1], "rev-vdW-DF2": [-2.6, -3.0, -3.3], "optB88-vdW": [-1.7, -0.8, -1.4], "spread": [1.6, 2.2, 1.9]}, "notes_on_the_results": {"doubts": ["One of the face's protons moved to, or well towards, another atom under the bound molecule. The binding includes that, and no barrier to it was searched for."]}}, "SiO₂": {"cell": "1.45 nm², 101 atoms before the gas, 1×1 k-points and 540 eV", "whole_molecule": {"held_by": "2 hydrogen bonds between its O and the face's H", "shortest_distances_Å": {"its O to the face's H": 1.68}, "bader_charge_of_the_bound_molecule_e": 0.07, "binding_energy_eV": {"r²SCAN+rVV10": -1.42, "rev-vdW-DF2": -1.36, "optB88-vdW": -1.7, "HSE06-D3(BJ)": -1.54, "ωB97M-V": -1.47, "spread": "0.34 eV (24%)"}, "vibrations": "calculated", "desorption": {"log10_prefactor_per_second_at_250_C": 20.5, "log10_rate_constant_per_second": {"r²SCAN+rVV10": [4.8, 7.8, 9.9], "rev-vdW-DF2": [5.6, 8.5, 10.4], "optB88-vdW": [1.5, 5.2, 7.6], "HSE06-D3(BJ)": [3.4, 6.7, 8.9], "ωB97M-V": [4.3, 7.4, 9.5], "spread": [4.1, 3.3, 2.8]}}}, "fastest_reaction_by_r²SCAN+rVV10_at_250_C": {"equation": "O–H* + Si(nPr)(OMe)₃ → O–Si(nPr)(OMe)₂* + MeOH", "sort": "exchange of its OMe with the face's O–H", "lengths_at_its_top_Å": {"O–H, parting": 1.36, "Si–O, parting": 1.78, "H–O, forming": 1.08, "Si–O, forming": 2.09}, "barrier_eV": {"r²SCAN+rVV10": 1.37, "rev-vdW-DF2": 1.32, "optB88-vdW": 1.45, "HSE06-D3(BJ)": 1.47, "ωB97M-V": 1.46, "spread": "0.15 eV (11%)"}, "top_eV": {"r²SCAN+rVV10": -0.06, "rev-vdW-DF2": -0.04, "optB88-vdW": -0.26, "HSE06-D3(BJ)": -0.07, "ωB97M-V": -0.01, "spread": "0.25 eV"}, "reaction_energy_with_the_by_product_in_the_gas_eV": {"r²SCAN+rVV10": -0.9, "rev-vdW-DF2": -0.85, "optB88-vdW": -1.02, "HSE06-D3(BJ)": -1.0, "ωB97M-V": -0.91, "spread": "0.17 eV (19%)"}, "desorption_barrier_of_the_by_product_eV": {"r²SCAN+rVV10": 0.4, "rev-vdW-DF2": 0.32, "optB88-vdW": 0.43, "HSE06-D3(BJ)": 0.33, "ωB97M-V": 0.39, "spread": "0.11 eV (27%)"}, "vibrations": "calculated", "log10_prefactor_per_second_at_250_C": 12.0}, "log10_rate_of_the_fastest_reaction_per_site_per_second": {"r²SCAN+rVV10": [-3.7, -3.2, -3.2], "rev-vdW-DF2": [-3.4, -3.3, -3.3], "optB88-vdW": [-4.5, -1.6, -1.6], "HSE06-D3(BJ)": [-4.8, -3.0, -3.1], "ωB97M-V": [-4.7, -3.6, -3.6], "spread": [1.4, 2.0, 2.0]}}}, "inhibitor_layers": {"oxidised TiN": {"form": "a layer of SiC₅H₁₃O₂ from Si(nPr)(OMe)₃, held by Si–O bonds, in place of some of the face's H (Si(nPr)(OMe)₃ + H* → SiC₅H₁₃O₂* + CH₄O)", "molecules_in_the_cell": 3, "molecules_per_nm2": 1.8, "height_Å": 4.8, "bonds_to_the_face": {"Si–O": {"for_each_molecule": 1.0, "mean_Å": 1.66}}, "hydrogen_bonds": {"the face's O–H to its O": {"for_each_molecule": 1.3, "mean_Å": 1.71}}, "share_of_the_face_hidden_from_above": 0.82, "widest_opening_from_above_Å": 3.6, "widest_opening_with_one_missing_Å": 6.4, "face's_protons_left_in_the_cell": {"O–H": 4}, "energy_of_adding_the_first_eV": {"r²SCAN+rVV10": -0.8, "rev-vdW-DF2": -0.71, "optB88-vdW": -0.92, "spread": "0.21 eV (26%)"}, "loss_by_heat": {"equation": "C₅H₁₃O₂Si* + H* → C₃H₈ + C₂H₆O₂Si*", "doubts": ["Some of these results are doubtful; see the notes after them."], "top_eV": {"r²SCAN+rVV10": 1.9, "rev-vdW-DF2": 1.85, "optB88-vdW": 1.89, "spread": "0.05 eV (3%)"}, "reaction_energy_with_the_by_product_in_the_gas_eV": {"r²SCAN+rVV10": 0.55, "rev-vdW-DF2": 0.49, "optB88-vdW": 0.64, "spread": "0.15 eV (27%)"}, "vibrations": "calculated", "log10_rate_per_molecule_per_second": {"r²SCAN+rVV10": [-8.3, -4.1, -1.3], "rev-vdW-DF2": [-7.7, -3.7, -0.9], "optB88-vdW": [-8.1, -4.0, -1.2], "spread": [0.6, 0.4, 0.4]}, "notes_on_the_results": {"doubts": ["A stretch of its way has no located saddle, and a higher one may lie there."]}}, "loss_by_H₂O": {"equation": "C₅H₁₃O₃Si* + H₂O → C₅H₁₄O₃Si + OH*", "doubts": ["Some of these results are doubtful; see the notes after them."], "top_eV": {"r²SCAN+rVV10": 1.78, "rev-vdW-DF2": 1.82, "optB88-vdW": 1.84, "spread": "0.06 eV (3%)"}, "reaction_energy_with_the_by_product_in_the_gas_eV": {"r²SCAN+rVV10": 1.17, "rev-vdW-DF2": 1.09, "optB88-vdW": 1.41, "spread": "0.32 eV (27%)"}, "vibrations": "calculated", "log10_rate_per_molecule_per_second": {"r²SCAN+rVV10": [-19.0, -14.9, -12.2], "rev-vdW-DF2": [-19.5, -15.3, -12.4], "optB88-vdW": [-19.7, -15.5, -12.6], "spread": [0.7, 0.6, 0.4]}, "notes_on_the_results": {"doubts": ["A stretch of its way has no located saddle, and a higher one may lie there."]}}}, "SiO₂": {"form": "a layer of SiC₅H₁₃O₂ from Si(nPr)(OMe)₃, held by Si–O bonds, in place of some of the face's H (Si(nPr)(OMe)₃ + H* → SiC₅H₁₃O₂* + CH₄O)", "molecules_in_the_cell": 4, "molecules_per_nm2": 2.8, "height_Å": 4.7, "bonds_to_the_face": {"Si–O": {"for_each_molecule": 1.0, "mean_Å": 1.64}}, "hydrogen_bonds": {"the face's O–H to its O": {"for_each_molecule": 0.2, "mean_Å": 1.66}}, "share_of_the_face_hidden_from_above": 0.97, "widest_opening_from_above_Å": 0.7, "widest_opening_with_one_missing_Å": 4.2, "face's_protons_left_in_the_cell": {"O–H": 2}, "energy_of_adding_the_first_eV": {"r²SCAN+rVV10": -0.97, "rev-vdW-DF2": -0.94, "optB88-vdW": -1.12, "HSE06-D3(BJ)": -1.1, "ωB97M-V": -1.0, "spread": "0.18 eV (19%)"}, "loss_by_heat": {"equation": "C₅H₁₃O₂Si* + H* → C₃H₈ + C₂H₆O₂Si*", "doubts": ["The step C₅H₁₃O₂Si* + H* → C₃H₈ + C₂H₆O₂Si* uses up a cell's 2 remaining acidic H, so by itself it can take at most 2 of its 4 molecules, and only thins the layer.", "Some of these results are doubtful; see the notes after them."], "top_eV": {"r²SCAN+rVV10": 2.6, "rev-vdW-DF2": 2.54, "optB88-vdW": 2.65, "HSE06-D3(BJ)": 2.67, "ωB97M-V": 2.79, "spread": "0.25 eV (10%)"}, "reaction_energy_with_the_by_product_in_the_gas_eV": {"r²SCAN+rVV10": -0.63, "rev-vdW-DF2": -0.66, "optB88-vdW": -0.49, "HSE06-D3(BJ)": -0.66, "ωB97M-V": -0.55, "spread": "0.17 eV (27%)"}, "vibrations": "calculated", "log10_rate_per_molecule_per_second": {"r²SCAN+rVV10": [-17.2, -11.5, -7.6], "rev-vdW-DF2": [-16.5, -10.9, -7.1], "optB88-vdW": [-17.7, -11.9, -8.0], "HSE06-D3(BJ)": [-17.9, -12.1, -8.1], "ωB97M-V": [-19.4, -13.3, -9.1], "spread": [2.9, 2.4, 2.0]}, "notes_on_the_results": {"doubts": ["A stretch of its way has no located saddle, and a higher one may lie there.", "The step C₅H₁₃O₃Si* + H* → C₅H₁₄O₃Si uses up a cell's 2 remaining acidic H, so by itself it can take at most 2 of its 4 molecules, and only thins the layer.", "The layer is crowded, in that its weakest molecule gains 0.3 eV less than a lone one in r²SCAN+rVV10. Any one molecule's loss can relieve that, so a fast loss may only thin the layer."]}}, "loss_by_H₂O": {"equation": "C₅H₁₃O₂Si* + H₂O → C₅H₁₄O₃Si + H*", "doubts": ["Some of these results are doubtful; see the notes after them."], "top_eV": {"r²SCAN+rVV10": 0.93, "rev-vdW-DF2": 0.95, "optB88-vdW": 0.96, "HSE06-D3(BJ)": 1.08, "ωB97M-V": 1.05, "spread": "0.15 eV (16%)"}, "reaction_energy_with_the_by_product_in_the_gas_eV": {"r²SCAN+rVV10": 1.01, "rev-vdW-DF2": 0.88, "optB88-vdW": 1.29, "HSE06-D3(BJ)": 1.08, "ωB97M-V": 1.17, "spread": "0.41 eV (41%)"}, "vibrations": "calculated", "log10_rate_per_molecule_per_second": {"r²SCAN+rVV10": [-9.8, -7.7, -6.3], "rev-vdW-DF2": [-10.0, -7.9, -6.5], "optB88-vdW": [-10.1, -8.0, -6.5], "HSE06-D3(BJ)": [-11.5, -9.1, -7.5], "ωB97M-V": [-11.2, -8.8, -7.3], "spread": [1.7, 1.4, 1.2]}, "notes_on_the_results": {"doubts": ["The layer is crowded, in that its weakest molecule gains 0.3 eV less than a lone one in r²SCAN+rVV10. Any one molecule's loss can relieve that, so a fast loss may only thin the layer."]}}, "notes_on_the_results": {"doubts": ["By r²SCAN+rVV10 this form wouldn't be taken up in 100 s at 100 Pa and then stay for a second, between 100 and 300 °C, so the layer may not form."]}}}, "precursor_on_a_full_layer": {"oxidised TiN": {"note": "These take the layer as given, though r²SCAN+rVV10 doesn't show it to stay at 350 °C.", "cell": "1.62 nm², with 256 atoms in the slab and its layer, 2×2 k-points and a cutoff of 540 eV", "whole_molecule": {"held_by": "no bond or hydrogen bond, going by distances", "shortest_distances_Å": {"its Cl to an inhibitor's H": 2.84}, "height_of_its_Hf_above_the_undisturbed_layer's_highest_heavy_atom_Å": -0.3, "bader_charge_of_the_bound_molecule_e": 0.01, "binding_energy_eV": {"r²SCAN+rVV10": -0.62, "rev-vdW-DF2": -0.49, "optB88-vdW": -0.76, "spread": "0.27 eV (44%)"}, "vibrations": "estimated", "desorption": {"log10_prefactor_per_second_at_250_C": 16.5, "log10_rate_constant_per_second": {"r²SCAN+rVV10": [10.5, 11.6, 12.4], "rev-vdW-DF2": [11.9, 12.8, "at once"], "optB88-vdW": [8.7, 10.2, 11.2], "spread": [3.2, 2.6, null]}}}, "log10_rate_of_the_fastest_reaction_per_site_per_second": {"r²SCAN+rVV10": [-0.8, -0.8, -0.8], "rev-vdW-DF2": [-4.6, -3.9, -3.4], "optB88-vdW": [-1.5, -1.4, -1.3], "spread": [3.8, 3.1, 2.6]}}, "SiO₂": {"note": "These take the layer as given, though r²SCAN+rVV10 doesn't show it to stay at 150 or 250 or 350 °C.", "cell": "1.45 nm², with 181 atoms in the slab and its layer, 1×1 k-points and a cutoff of 540 eV", "whole_molecule": {"held_by": "bonding of its Hf to an inhibitor's O", "shortest_distances_Å": {"its Hf to an inhibitor's O": 2.26}, "height_of_its_Hf_above_the_undisturbed_layer's_highest_heavy_atom_Å": 0.4, "bader_charge_of_the_bound_molecule_e": -0.06, "binding_energy_eV": {"r²SCAN+rVV10": -0.94, "rev-vdW-DF2": -0.78, "optB88-vdW": -1.01, "HSE06-D3(BJ)": -0.94, "ωB97M-V": -1.05, "spread": "0.27 eV (29%)"}, "vibrations": "estimated", "desorption": {"log10_prefactor_per_second_at_250_C": 19.0, "log10_rate_constant_per_second": {"r²SCAN+rVV10": [7.6, 9.8, 11.3], "rev-vdW-DF2": [9.6, 11.4, 12.6], "optB88-vdW": [6.9, 9.2, 10.8], "HSE06-D3(BJ)": [7.7, 9.9, 11.4], "ωB97M-V": [6.3, 8.8, 10.4], "spread": [3.3, 2.6, 2.2]}}}, "fastest_reaction_by_r²SCAN+rVV10_at_250_C": {"equation": "O–H* + HfCl₄ → O–HfCl₃* + HCl", "doubts": ["Some of these results are doubtful; see the notes after them."], "sort": "exchange of its Cl with the face's O–H", "lengths_at_its_top_Å": {"O–H, parting": 1.07, "H–Cl, forming": 1.7, "Hf–O, forming": 2.22}, "barrier_eV": {"r²SCAN+rVV10": 0.96, "rev-vdW-DF2": 1.17, "optB88-vdW": 1.14, "HSE06-D3(BJ)": 1.03, "ωB97M-V": 0.85, "spread": "0.32 eV (33%)"}, "reaction_energy_with_the_by_product_in_the_gas_eV": {"r²SCAN+rVV10": 0.27, "rev-vdW-DF2": 0.54, "optB88-vdW": 0.38, "HSE06-D3(BJ)": 0.27, "ωB97M-V": -0.01, "spread": "0.55 eV (204%)"}, "desorption_barrier_of_the_by_product_eV": {"r²SCAN+rVV10": 0.41, "rev-vdW-DF2": 0.32, "optB88-vdW": 0.44, "HSE06-D3(BJ)": 0.35, "ωB97M-V": 0.37, "spread": "0.12 eV (29%)"}, "vibrations": "calculated and from the clean face and estimated", "log10_prefactor_per_second_at_250_C": 13.1, "notes_on_the_results": {"doubts": ["Its saddle wasn't followed down to the reactants and the products."]}}, "log10_rate_of_the_fastest_reaction_per_site_per_second": {"r²SCAN+rVV10": [-2.4, -2.3, -2.2], "rev-vdW-DF2": [-6.9, -6.0, -5.3], "optB88-vdW": [-3.7, -3.4, -3.2], "HSE06-D3(BJ)": [-3.2, -3.0, -2.8], "ωB97M-V": [0.2, -0.2, -0.5], "spread": [7.1, 5.8, 4.8]}, "other_reactions": [{"equation": "O–[C₅H₁₃O₂Si]* + HfCl₄ → O–HfCl₃* + [C₅H₁₃O₂Si]Cl, where the inhibitor's group is in square brackets", "doubts": ["Some of these results are doubtful; see the notes after them."], "r²SCAN+rVV10": {"reaction_energy_with_the_by_product_in_the_gas_eV": -0.13}, "notes_on_the_results": {"doubts": ["In the learned potential its products didn't keep the equation's bonds while they lay together on the surface, so only their energy apart is given.", "Other bonds changed too, or an inhibitor was pushed up, and the energies include that."]}}]}}, "precursor_on_a_layer_with_one_molecule_missing": {"oxidised TiN": {"note": "These take the layer as given, though r²SCAN+rVV10 doesn't show it to stay at 350 °C.", "cell": "1.62 nm², with 236 atoms in the slab and its layer, 2×2 k-points and a cutoff of 540 eV", "not_searched": ["No further reaction was searched, since in the learned potential the precursor reacts freely with the face itself."], "whole_molecule": {"held_by": "bonding of its Hf to the face's O and hydrogen bonding of its Cl to the face's H", "shortest_distances_Å": {"its Cl to the face's H": 1.95, "its Hf to the face's O": 2.0}, "height_of_its_Hf_above_the_undisturbed_layer's_highest_heavy_atom_Å": -1.4, "bader_charge_of_the_bound_molecule_e": -0.14, "binding_energy_eV": {"r²SCAN+rVV10": -1.57, "rev-vdW-DF2": -1.3, "optB88-vdW": -1.59, "spread": "0.29 eV (18%)"}, "vibrations": "estimated", "desorption": {"log10_prefactor_per_second_at_250_C": 17.8, "log10_rate_constant_per_second": {"r²SCAN+rVV10": [-1.1, 2.6, 5.0], "rev-vdW-DF2": [2.2, 5.2, 7.2], "optB88-vdW": [-1.3, 2.3, 4.8], "spread": [3.5, 2.9, 2.4]}}}, "fastest_reaction_by_r²SCAN+rVV10_at_250_C": {"equation": "O–H* + HfCl₄ → O–HfCl₃* + HCl", "sort": "exchange of its Cl with the face's O–H", "lengths_at_its_top_Å": {"O–H, parting": 1.67, "H–Cl, forming": 1.34, "Hf–O, forming": 2.1}, "barrier_eV": {"r²SCAN+rVV10": 0.64, "rev-vdW-DF2": 0.57, "optB88-vdW": 0.58, "spread": "0.07 eV (11%)"}, "top_eV": {"r²SCAN+rVV10": -0.93, "rev-vdW-DF2": -0.73, "optB88-vdW": -1.02, "spread": "0.29 eV (31%)"}, "reaction_energy_with_the_by_product_in_the_gas_eV": {"r²SCAN+rVV10": -1.37, "rev-vdW-DF2": -1.19, "optB88-vdW": -1.42, "spread": "0.23 eV (17%)"}, "desorption_barrier_of_the_by_product_eV": {"r²SCAN+rVV10": 0.39, "rev-vdW-DF2": 0.32, "optB88-vdW": 0.39, "spread": "0.07 eV (18%)"}, "vibrations": "from the clean face and estimated", "log10_prefactor_per_second_at_250_C": 13.1}, "log10_rate_of_the_fastest_reaction_per_site_per_second": {"r²SCAN+rVV10": [4.1, 4.1, 4.1], "rev-vdW-DF2": [4.2, 4.1, 4.1], "optB88-vdW": [4.2, 4.1, 4.1], "spread": [0.1, 0.0, 0.0]}}, "SiO₂": {"note": "These take the layer as given, though r²SCAN+rVV10 doesn't show it to stay at 150 or 250 or 350 °C.", "cell": "1.45 nm², with 161 atoms in the slab and its layer, 1×1 k-points and a cutoff of 540 eV", "whole_molecule": {"held_by": "bonding of its Hf to the face's O", "shortest_distances_Å": {"its Hf to the face's O": 2.23}, "height_of_its_Hf_above_the_undisturbed_layer's_highest_heavy_atom_Å": -2.6, "bader_charge_of_the_bound_molecule_e": -0.07, "binding_energy_eV": {"r²SCAN+rVV10": -1.26, "rev-vdW-DF2": -1.04, "optB88-vdW": -1.33, "HSE06-D3(BJ)": -1.35, "ωB97M-V": -1.37, "spread": "0.33 eV (26%)"}, "vibrations": "estimated", "desorption": {"log10_prefactor_per_second_at_250_C": 17.6, "log10_rate_constant_per_second": {"r²SCAN+rVV10": [2.3, 5.3, 7.2], "rev-vdW-DF2": [5.0, 7.5, 9.1], "optB88-vdW": [1.5, 4.6, 6.7], "HSE06-D3(BJ)": [1.3, 4.4, 6.5], "ωB97M-V": [1.0, 4.2, 6.3], "spread": [4.0, 3.3, 2.8]}}}, "fastest_reaction_by_r²SCAN+rVV10_at_250_C": {"equation": "O–H* + HfCl₄ → O–HfCl₃* + HCl", "doubts": ["Some of these results are doubtful; see the notes after them."], "sort": "exchange of its Cl with the face's O–H", "lengths_at_its_top_Å": {"O–H, parting": 1.35, "H–Cl, forming": 1.43, "Hf–O, forming": 2.03}, "barrier_eV": {"r²SCAN+rVV10": 0.46, "rev-vdW-DF2": 0.41, "optB88-vdW": 0.43, "HSE06-D3(BJ)": 0.43, "ωB97M-V": 0.53, "spread": "0.12 eV (26%)"}, "top_eV": {"r²SCAN+rVV10": -0.81, "rev-vdW-DF2": -0.63, "optB88-vdW": -0.9, "HSE06-D3(BJ)": -0.92, "ωB97M-V": -0.84, "spread": "0.29 eV (36%)"}, "reaction_energy_with_the_by_product_in_the_gas_eV": {"r²SCAN+rVV10": -0.79, "rev-vdW-DF2": -0.67, "optB88-vdW": -0.93, "HSE06-D3(BJ)": -0.94, "ωB97M-V": -0.95, "spread": "0.28 eV (35%)"}, "desorption_barrier_of_the_by_product_eV": {"r²SCAN+rVV10": 0.34, "rev-vdW-DF2": 0.3, "optB88-vdW": 0.36, "HSE06-D3(BJ)": 0.34, "ωB97M-V": 0.31, "spread": "0.06 eV (18%)"}, "vibrations": "calculated and from the clean face and estimated", "log10_prefactor_per_second_at_250_C": 13.1, "notes_on_the_results": {"doubts": ["Its saddle wasn't followed down to the reactants and the products."]}}, "log10_rate_of_the_fastest_reaction_per_site_per_second": {"r²SCAN+rVV10": [4.2, 4.1, 4.1], "rev-vdW-DF2": [4.2, 4.1, 4.0], "optB88-vdW": [4.2, 4.1, 4.1], "HSE06-D3(BJ)": [4.2, 4.1, 4.1], "ωB97M-V": [4.2, 4.1, 4.1], "spread": [0.0, 0.0, 0.1]}, "other_reactions": [{"equation": "O–[C₅H₁₃O₂Si]* + HfCl₄ → O–HfCl₃* + [C₅H₁₃O₂Si]Cl, where the inhibitor's group is in square brackets", "doubts": ["Some of these results are doubtful; see the notes after them."], "r²SCAN+rVV10": {"reaction_energy_with_the_by_product_in_the_gas_eV": -0.08}, "notes_on_the_results": {"doubts": ["Its saddle wasn't followed down to the reactants and the products."]}}]}}, "comparison": {"about": "These are calculated steps on ideal slabs, and no forecast of whether or where a film grows, even where the methods agree. A rule that we built on such steps called 22 of 50 published cases of selective deposition rightly (44%), where always saying “no selectivity” gets 25. What follows comes from the same states as the rates above. The precursor's uptake is how often an empty site gains it for at least a second. Where the bound molecule stays that long, every collision is assumed to count, less any that a calculated saddle before that state turns back. Otherwise it's the collisions times the chance of its likeliest reaction that leaves its central atom there. It has a range where a product can fall back or carry that atom off, or where the whole molecule, if it ignored its neighbours, would fill most sites but leaves within a second, as the further step that uses that state up takes a second or no time. Where r²SCAN+rVV10 has a by-product leave within that second, its calculated exit is the further step, and gives no range. By our own criterion the inhibitor stays where a lone molecule takes the layer's form within 100 s at 100 Pa, and then can't return to the gas within a second. A form that loses an H to a metal, or an acidic one to a bare metallic nitride's N or a metal's adsorbed O (whose hop to the metal is assumed), stays instead unless it's over 0.2 eV uphill in free energy, with that H adsorbed or gone as H₂ at 0.1 Pa, and always where we lack the H's energy. The layer is then taken to be complete, unless heat removes one of its molecules, or takes one over the top of a scission on a metal (other than a β hydrogen's), within a second, which may only thin it, and the precursor then has no rate. Nor has it where a form that wouldn't last crosses such a top, or loses one of two fragments other than H, sooner than it returns to the gas. Otherwise, where no form stays the surface is taken to be clean, though a few molecules may still break there, and where only another form does, whose layer wasn't calculated, the precursor has no rate. A layer is full by our own cut-off on what a further molecule gains, and a missing molecule's site is as it was before the inhibitor came. Further bonds, cross-links and reactions of a molecule's leftover ligands are left out, and only a few sorts of loss were searched. A form that has given off a by-product is assumed not to return, though on a hydroxylated oxide it might, by taking a neighbouring OH's proton.", "the_inhibitor's_fate": {"oxidised TiN": {"r²SCAN+rVV10": ["stays", "stays", "reacts too slowly to stay"], "rev-vdW-DF2": ["reacts too slowly to stay", "reacts too slowly to stay", "reacts too slowly to stay"], "optB88-vdW": ["stays", "stays", "stays"]}, "SiO₂": {"r²SCAN+rVV10": ["reacts too slowly to stay", "reacts too slowly to stay", "reacts too slowly to stay"], "rev-vdW-DF2": ["reacts too slowly to stay", "reacts too slowly to stay", "reacts too slowly to stay"], "optB88-vdW": ["reacts too slowly to stay", "stays", "stays"], "HSE06-D3(BJ)": ["reacts too slowly to stay", "reacts too slowly to stay", "reacts too slowly to stay"], "ωB97M-V": ["reacts too slowly to stay", "reacts too slowly to stay", "reacts too slowly to stay"]}}, "log10_of_the_precursor's_uptake_on_oxidised TiN_over_that_on_SiO₂": {"without the inhibitor": {"r²SCAN+rVV10": [0.0, 0.0, -0.1], "rev-vdW-DF2": [-0.1, -0.2, -0.2], "optB88-vdW": [0.0, 0.0, -0.1], "spread": [0.1, 0.2, 0.1]}}, "at_250_C": {"the inhibitor": "By r²SCAN+rVV10, on oxidised TiN the inhibitor stays, and on SiO₂ it reacts too slowly to stay. On oxidised TiN each of its molecules keeps a reactive group on its Si, whose further reactions are left out. On SiO₂ the inhibitor would react in about 10^3.2 s, so a longer dose or a slightly lower barrier would leave some of it. By rev-vdW-DF2, on oxidised TiN it reacts too slowly to stay. By optB88-vdW, on SiO₂ it stays.", "without the inhibitor": "By r²SCAN+rVV10, on oxidised TiN the precursor is taken up by reacting (O–H* + HfCl₄ → O–HfCl₃* + HCl), at very roughly 10^4 s⁻¹. On oxidised TiN the top is approximate, so the rate is rough. On oxidised TiN part of that reaction's way has no calculated top, so the rate may be too high. On SiO₂ the precursor is taken up by reacting (O–H* + HfCl₄ → O–HfCl₃* + HCl), at about 10^4 s⁻¹. Its calculated uptake is within tenfold on the two by all 3 methods. It's over 1 s⁻¹ on both by all 3 methods."}}}